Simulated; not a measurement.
{"fragment": "TiBr", "formula": "TiBr", "face": "TiSi(210)", "about": "Part of a network of reactions for the thermal atomic layer deposition of TiSi on itself. The slab was cut from the crystal at rev-vdW-DF2's lattice (a = 6.520, b = 3.632, c = 4.994 Å), and is 8.2 Å thick, with its lowest 56% of atoms held and Si outermost. In rev-vdW-DF2 it had the lowest surface energy of 38 endings of 9 low-index faces that aren't polar, each in its smallest cell, at chemical potentials midway between those of the film's equilibria with its two neighbouring solids. In rev-vdW-DF2's tests of this slab with Cl, CO and an adatom, a finer k-mesh than the energies' moved an energy of adsorption by up to 0.005 eV (0.3%), a wider cell (where the site was the same) by 0.006 eV (0.4%), and more held layers by 0.03 eV (1.6%), where the percentages are of those energies' mean size.", "method": "Plane-wave PAW DFT. rev-vdW-DF2 made the structures and vibrations, from starts that learned potentials proposed, and r²SCAN+rVV10, optB88-vdW and RPBE are single points on those structures. optB88-vdW is close kin to rev-vdW-DF2, so their agreement shows little, and RPBE has no dispersion, so it binds large fragments too weakly. A star marks what is adsorbed. Each fragment is alone in its cell on a clean face, where a film that grows is crowded and rough. Energies are electronic, with no zero-point energy unless they say so. The slab is Ti32Si32, with its lowest 36 atoms held, in a cell of 0.97 nm² by 25 Å, with a dipole correction. Its k-mesh is 2×2 shifted for structures and 3×3 shifted for energies, which are extrapolated from a Gaussian smearing of 0.2 eV. Each energy had a search for lower electronic states. rev-vdW-DF2's also tested for a magnet, and the other methods have spin only where it found one. Free molecules and solids were relaxed in rev-vdW-DF2 too, in cells and meshes of their own, and each method has one cutoff for them and the slab. Atoms count as bonded within 1.22 times the sum of their covalent radii plus 0.1 Å, and hollows of different stacking aren't told apart. Wavenumbers are with the slab held still, so by the reduced mass the stretch of a bond to one of its atoms is too low, by up to about half where that atom is much the lighter.", "search": "The learned potential PET-MAD relaxed 40 starts, which were made by docking it at random sites. It then tried 16 changes to the lowest. Another learned potential relaxed 48 more starts. DFT relaxed 5 of the proposed structures.", "known_errors": ["Against 9 binding energies of H, O and small molecules on Ru, Rh and Ir, derived from measurements, the mean absolute error was 0.33 eV (29% of the mean size) in rev-vdW-DF2, 0.49 (43%) in r²SCAN+rVV10, 0.33 (29%) in optB88-vdW and 0.29 (25%) in RPBE. In rev-vdW-DF2, all of them were too strong. RPBE's error is mostly that of NH₃ and two alkanes, which it binds too weakly or not at all. In rev-vdW-DF2, 7 differences between them of over 0.2 eV (0.61 on average) were 25% off, and 100% had the right sign. So rev-vdW-DF2 missed our pass mark (0.2 eV and 25%, with differences under 50% off and 85% right in sign). Trends between faces are barely tested. No measured case had a halogen, a precursor or a large ligand, or was on Mo or a compound.", "In all 26 whole reactions that were checked against tabulated enthalpies (of metal halides, carbonyls and RuO₄), all four methods put the way from the gaseous precursor to the film too far uphill, by a mean 1.6 to 1.9 eV a molecule (47% to 57% of the mean size). Their spread doesn't show this error, and how it's shared among the steps is unknown.", "A random 75 early fragments were searched again, about three times as hard and from another seed. In rev-vdW-DF2 that found a state over 0.1 eV lower (3% of a mean formation energy) in 6 of them, by at most 0.8 eV. The larger ones among them had had about 50 to 65 starts on PET-MAD, where later ones have 112."], "formation_energy_eV": {"reaction": "Ti(solid) + HBr(g) → TiBr* + 0.5 H2(g)", "rev-vdW-DF2": -1.47, "r²SCAN+rVV10": -1.75, "optB88-vdW": -1.55, "RPBE": -1.16, "range": "0.59 eV, 40% of their mean size (0.28 eV without RPBE)", "signs": "agree"}, "in_rev-vdW-DF2": {"bonded": "Ti to 2 Si and 3 Ti; Br to 1 Ti", "bonds_to_the_slab_Å": {"Ti1–Si(s)": [2.43, 2.9], "Ti1–Ti(s)": [2.77, 2.78, 3.14], "Br2–Ti(s)": [2.73]}, "own_bonds_Å": {"Ti1–Br2": 2.5}, "bader_charge_e": 0.32, "bader_charges_e": {"Ti1": 0.96, "Br2": -0.64}, "work_function_eV": {"clean": 4.59, "with_it": 4.39}, "d_band_centre_of_the_bonded_atoms_when_clean_eV": 1.03, "moment_of_the_cell_μB": 1.42, "largest_move_of_a_slab_atom_Å": 0.32, "wavenumbers_cm-1": "48 62 83 103 213 281", "poses_and_their_eV_above_it_on_the_structures_mesh": [["Ti to 2 Si and 3 Ti; Br to 1 Ti", 0.0], ["Ti to 3 Si and 2 Ti; Br to 1 Ti", 0.16], ["Ti to 2 Si and 3 Ti", 0.26], ["Ti to 2 Si and 3 Ti; Br to 1 Ti", 0.3]], "structure_Å": "Ti1 0.00 0.00 1.27; Br2 -1.27 1.81 2.43; Si(s) -0.94 0.00 -0.97; Ti(s) 1.37 1.17 -0.83; Ti(s) -1.41 2.36 -0.23; Ti(s) 0.80 -2.01 -0.48; Si(s) -1.74 -2.01 0.12"}, "run_times": ["a search for a fragment's poses with the learned potential PET-MAD (66 atoms): 106 s on 16 vCPUs (AMD EPYC).", "relaxations with a learned potential, and not DFT (66 atoms): 6 s on one shared H100.", "rev-vdW-DF2 relaxation of a slab, 6 runs (64 to 66 atoms): 52 to 282 s each on 16 vCPUs (AMD EPYC, Intel Xeon).", "rev-vdW-DF2 single point on a slab, with a search for lower electronic states, 3 runs (64 to 66 atoms): 60 to 227 s each on 16 vCPUs (AMD EPYC, Intel Xeon).", "r²SCAN+rVV10 single point on a slab, with a search for lower electronic states, 2 runs (64 to 66 atoms): 346 to 410 s each on 16 vCPUs (Intel Xeon).", "optB88-vdW single point on a slab, with a search for lower electronic states, 2 runs (64 to 66 atoms): 72 to 456 s each on 16 vCPUs (Intel Xeon).", "RPBE single point on a slab, with a search for lower electronic states, 2 runs (64 to 66 atoms): 32 to 126 s each on 16 vCPUs (AMD EPYC, Intel Xeon).", "rev-vdW-DF2 force constants of an adsorbate by finite differences in the DFT code (66 atoms): 265 s on 16 vCPUs (Intel Xeon)."]}